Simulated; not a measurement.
{"formula": "CoV2O6", "space_group": "C2/m", "property": "Raman spectrum", "method": {"name": "harmonic modes at Γ, from force constants by displacements in r²SCAN+U", "program": "The DFT code, with our own scripts for the modes and their symmetries", "known_error": "In our tests on 11 magnets with a gap, ten of them with a U, half of 62 measured Raman lines were met within 1.2%, and nine in ten within 3.8%."}, "notes": ["Only a few kinds of bond are examined in naming a mode's motion, so it may also stretch others.", "Scattering by magnons is left out.", "The remaining notes are on the crystal's structure and ground state.", "In our tests on oxides, the gap in r²SCAN with a U missed measured ones by 0.5 eV on average, and was about as often too wide as too narrow.", "r²SCAN+U can choose the wrong magnetic order, or give one to a crystal that really has none."], "values": {"lines_allowed_by_symmetry": 12, "strongest_line_cm-1": null, "strongest_line_percent_of_area": null, "strongest_line_efficiency_1e-9_per_cm_per_sr": null, "total_efficiency_1e-9_per_cm_per_sr": null, "lines": [{"frequency_cm-1": 155, "symmetry": "Ag", "kinetic_energy_and_motion": "V 55%, O 45%"}, {"frequency_cm-1": 178, "symmetry": "Bg", "kinetic_energy_and_motion": "V 68%, O 32%"}, {"frequency_cm-1": 210, "symmetry": "Ag", "kinetic_energy_and_motion": "O 82%, V 18%"}, {"frequency_cm-1": 272, "symmetry": "Bg", "kinetic_energy_and_motion": "O 99%"}, {"frequency_cm-1": 289, "symmetry": "Ag", "kinetic_energy_and_motion": "O 77%, V 23%"}, {"frequency_cm-1": 310, "symmetry": "Bg", "kinetic_energy_and_motion": "O 73%, V 27%"}, {"frequency_cm-1": 338, "symmetry": "Ag", "kinetic_energy_and_motion": "O 69%, V 31%"}, {"frequency_cm-1": 441, "symmetry": "Ag", "kinetic_energy_and_motion": "O 83%, V 17%"}, {"frequency_cm-1": 528, "symmetry": "Ag", "kinetic_energy_and_motion": "O 92%"}, {"frequency_cm-1": 740, "symmetry": "Bg", "kinetic_energy_and_motion": "O 96%; stretches V–O"}, {"frequency_cm-1": 824, "symmetry": "Ag", "kinetic_energy_and_motion": "O 69%, V 31%; stretches V–O"}, {"frequency_cm-1": 932, "symmetry": "Ag", "kinetic_energy_and_motion": "O 83%, V 17%; stretches V–O"}], "optical_modes_by_where_symmetry_allows_them": {"Raman": "8Ag + 4Bg", "infrared": "4Au + 8Bu"}}, "structure": {"cell": {"a": 9.272, "b": 3.464, "c": 6.698, "beta": 110.87}, "sites": [["Co", "2a", 0, 0, 0], ["V", "4i", 0.1972, 0, 0.6608], ["O", "4i", 0.0408, 0, 0.7284], ["O", "4i", 0.3065, 0, 0.4342], ["O", "4i", 0.35, 0, 0.888]], "relaxed_in": "r²SCAN+U (U = 2.3 eV on Co and 1 eV on V)", "starting_structure": "a calculated one from the Materials Project"}, "ground_state": {"method": "r²SCAN+U", "program": "dft", "energy_above_hull_meV_per_atom": 0, "magnetic_order": "antiferromagnetic"}, "notes_on_the_results": {"notes": ["The lines' areas aren't calculated. The DFT code gives a magnet's only in a GGA, and in PBEsol without a U this one has no gap, or almost none.", "A separate calculation of its harmonic spectrum, by frozen waves, found no imaginary mode at its own wavevectors."]}, "run_times": {"this_property": ["r²SCAN+U finite-difference Γ-point phonons with their ground state (18 atoms, 90 k-points, spin-polarised): 2.8 min on one H100 GPU.", "PBEsol single point (18 atoms, 54 k-points, spin-polarised): 10 s on 4 vCPUs (AMD EPYC).", "Together these used 40 vCPU-seconds and 2.8 min of an H100."]}}